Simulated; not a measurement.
{"formula": "SrSnO3", "space_group": "I4/mcm", "property": "point defect", "of": {"defect": "interstitial H"}, "method": {"name": "r²SCAN supercell at one k-point, searched from several starting structures in PBEsol, corrected for its size, and set against HSE06's band edges", "program": "VASP 6.6.1, with our DFT code for the band edges and the permittivity, and pydefect 0.10.1 for the correction", "known_error": "Hydrogen's levels were 0.07 eV from measured ones on average in eight semiconductors, though in wide gaps it came out deep where a shallow state is also seen; formation energies were 0.5 eV off for Schottky and Frenkel pairs, nearly all in halides, and a like calculation of neutral oxygen vacancies was 0.8 eV off."}, "notes": ["Charges from +1 to −1 were calculated, in a supercell of 60 atoms whose images lie 9.9 Å apart. There, at one mean-value k-point, away from Γ, VASP relaxed twelve defect structures with PBEsol, and then, with r²SCAN, the best at each charge that the defect held. A relaxation stops, often at its first step in the second functional, once it is predicted to gain under 4 meV more in the first or 8 meV in the second, and that gain is counted. One that runs out of steps may have up to 50 meV left. The size correction (after Kumagai and Oba) uses a static permittivity of 15.2 to 18.8 by axis.", "Only its likeliest places were calculated, so a lower one may have been missed. Only the nearest neighbours are listed, so longer bonds may be left out. HSE06 often makes so wide a gap too narrow, by a few tenths of an eV or, in the widest, by over 2 eV, so levels may lie further from one edge or both than is given, and one just inside the true gap may be missed. The edges' error also passes into the formation energies of charged states, and of those with a shallow or localised carrier.", "The remaining notes are on the crystal's structure and ground state.", "A real form can lie above another if it is made at high pressure or temperature. DFT can also misrank two forms, as r²SCAN puts rutile above anatase, and hcp Co above bcc.", "The gap in r²SCAN is typically 20 to 30% too narrow, by our tests."], "caution": "Some of these results are doubtful; see the notes after them.", "structure": {"cell": {"a": 5.675, "c": 8.225}, "sites": [["Sr", "4b", 0, 0.5, 0.25], ["Sn", "4c", 0, 0, 0], ["O", "4a", 0, 0, 0.25], ["O", "8h", 0.1979, 0.6979, 0]], "relaxed_in": "r²SCAN", "starting_structure": "a calculated one from the Materials Project"}, "values": {"host_band_gap_eV": 3.48, "stable_charges": [1, 0], "transition_levels": [{"charges": "+1/0", "above_valence_band_eV": 3.46, "below_conduction_band_eV": 0.01, "kind": "shallow donor"}], "formation_energy_with_fermi_level_at_valence_band_top_eV": {"+1": -1.77, "0": 1.7}, "formation_energy_with_fermi_level_in_mid_gap_eV": -0.03, "growth_for_these_energies": {"favours_the_defect": "most", "chemical_potentials_from_elements_at_0_K_eV": {"H": -0.71}, "in_equilibrium_with": ["H₂ gas at 1000 K and 1 bar"]}}, "ground_state": {"method": "r²SCAN", "program": "our DFT code", "energy_above_hull_meV_per_atom": 7, "magnetic_order": "none"}, "notes_on_the_results": {"notes": ["Aligned by the mean electrostatic potential, HSE06's valence-band top lies 0.82 eV below r²SCAN's, and its conduction-band bottom 0.09 eV above r²SCAN's, whose gap is 2.57 eV with the supercell's settings. These values leave out spin–orbit coupling, which hardly changes the ground state's gap. Unless it is said below, a deep level stays put while those edges move, so its depth changes by that edge's shift.", "The level (+1/0) is shallow: no deeper state of its electron was found by a search that began in PBEsol, and a hydrogen-like model with a calculated band mass of 0.31 free-electron masses binds it by roughly 0.014 eV.", "At a charge of +1, it has 1 O at 1.04 Å.", "With the Fermi level at the valence-band top, the formation energy is 6.75 eV at a charge of −1. By these runs that charge is never stable, and in a larger cell the defect may not keep it.", "H₂ is taken as no richer than at 1000 K and 1 bar, and all else is at 0 K. Steam and hydrogen's other gaseous compounds are counted only as solids at 0 K, so in a crystal that hydrogen reduces easily the true formation energy is higher. With the Fermi level less than 1.77 eV above the valence-band top its energy is below zero, so it would form until it had pushed the Fermi level back.", "The remaining notes are on the crystal's structure and ground state.", "The crystal lies 7 meV per atom above another structure of this formula, a measured one (COD 9014162) in space group Pnma."]}, "run_times": {"this_property": ["Our DFT code, HSE06 single point with band energies (10 atoms, 75 k-points, bands at 3 k-points): 27 s on 16 vCPUs (AMD EPYC).", "Our DFT code, r²SCAN single point with band energies (10 atoms, 5×5×5 k-mesh, bands at 4 k-points): 6 s on 4 vCPUs (AMD EPYC).", "Our DFT code, r²SCAN DFPT Γ-point phonons, permittivity and Born charges with their ground state (10 atoms, 5×5×5 k-mesh, further k-points of its own for the field's response): 19 s on 16 vCPUs (AMD EPYC).", "pydefect, finite-size charge corrections, 12 runs: 2 to 3 s each on 4 vCPUs (AMD EPYC), summing to 31 s.", "Its runs, timed or not, include those on the perfect crystal, and any on an element, but not those behind its hull of competing phases."]}}